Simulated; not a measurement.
{"formula": "C13H12AgN3S2", "space_group": "P-1", "property": "orbital make-up of the electronic states", "method": {"name": "r²SCAN+rVV10, with Löwdin's projections of the states", "program": "our DFT code", "known_error": "In our tests on 61 crystals, our DFT code and VASP agreed within 0.05 eV on a centre and 1 point on a share nine times in ten, but another choice of orbitals often changes a share by 10 to 60% of itself, and typically moves a centre by 0.1 eV, or by 0.3 for an early metal's d and 0.7 for a metal's p."}, "notes": ["Our DFT code projects the states on free atoms' orbitals, made orthogonal by Löwdin's method, and our own script averages over energy, so counts and shares are approximate.", "A shell's centre is the mean energy of the middle 80% of its filled states, over all its element's atoms, and its marks are the means around their 10% and 90% points. Its count includes its share of the bonds, so a formally empty shell has one too.", "Energies are from the valence-band top, and states are counted down to −12 eV. A shell may have gaps between its marks, so its centre is a mean and needn't be a level. Weight in a distant band can pull a mark far out, and the centre too.", "The shares of the highest filled and the lowest empty state are means over any states that are degenerate with them. Those within 0.3 eV can differ, since a flatter band nearby can outweigh that state.", "The rest of the states lies in shells that aren't named, such as most elements' outer s, or in no orbital, as between the atoms. Most metals' empty p shells aren't projected on, so their neighbours' counts and shares take in part of that weight.", "The remaining notes are on the crystal's structure and ground state.", "r²SCAN+rVV10 puts Cu's and Ag's filled d levels too high, so such a compound's gap is typically 0.6 to 1.1 eV too narrow, and can close."], "caution": "Some of these results are doubtful; see the notes after them.", "structure": {"cell": {"a": 7.679, "b": 8.263, "c": 11.807, "alpha": 81.99, "beta": 75.19, "gamma": 65.49}, "sites": [["Ag", "2i", 0.2287, 0.3313, 0.2231], ["C", "2i", 0.0592, 0.2886, 0.8894], ["C", "2i", 0.081, 0.7429, 0.5637], ["C", "2i", 0.0567, 0.7849, 0.8792], ["C", "2i", 0.1018, 0.7581, 0.0755], ["C", "2i", 0.1536, 0.2969, 0.9725], ["C", "2i", 0.1572, 0.4427, 0.5756], ["C", "2i", 0.1593, 0.7967, 0.9566], ["C", "2i", 0.2114, 0.7612, 0.1627], ["C", "2i", 0.2232, 0.7277, 0.4613], ["C", "2i", 0.302, 0.4152, 0.4739], ["C", "2i", 0.3353, 0.5611, 0.4138], ["C", "2i", 0.3691, 0.993, 0.6883], ["C", "2i", 0.4863, 0.5401, 0.3022], ["N", "2i", 0.0466, 0.6038, 0.6206], ["N", "2i", 0.0962, 0.263, 0.0869], ["N", "2i", 0.2423, 0.9984, 0.6475], ["H", "2i", -0.008, 0.8716, 0.6018], ["H", "2i", 0.1141, 0.7969, 0.249], ["H", "2i", 0.1126, 0.3169, 0.798], ["H", "2i", 0.127, 0.3306, 0.6211], ["H", "2i", 0.0972, 0.8173, 0.7866], ["H", "2i", 0.2495, 0.844, 0.4211], ["H", "2i", 0.2856, 0.8522, 0.1339], ["H", "2i", 0.279, 0.3339, 0.9472], ["H", "2i", 0.2809, 0.8381, 0.9242], ["H", "2i", 0.3876, 0.2813, 0.4429], ["H", "2i", 0.3897, 0.5883, 0.698], ["H", "2i", 0.5384, 0.6474, 0.2871], ["S", "2i", 0.4001, 0.5358, 0.1719], ["S", "2i", 0.4586, 1.0075, 0.2523]], "relaxed_in": "r²SCAN+rVV10", "starting_structure": "a measured one from the Crystallography Open Database"}, "values": {"filled_shells": {"Ag 4d": {"electrons_per_atom": 9.9, "centre_eV": -2.25, "lower_mark_eV": -3.8, "upper_mark_eV": -0.5}, "C 2p": {"electrons_per_atom": 2.8, "centre_eV": -5.44, "lower_mark_eV": -9.7, "upper_mark_eV": -1.9}, "N 2p": {"electrons_per_atom": 3.6, "centre_eV": -3.99, "lower_mark_eV": -9.0, "upper_mark_eV": -0.8}, "H 1s": {"electrons_per_atom": 0.7, "centre_eV": -6.39, "lower_mark_eV": -10.4, "upper_mark_eV": -3.6}, "S 3p": {"electrons_per_atom": 4.2, "centre_eV": -2.82, "lower_mark_eV": -6.5, "upper_mark_eV": -0.2}}, "shares_within_0.3_eV_of_the_valence_band_top_percent": {"S 3p": 48, "Ag 4d": 23, "N 2p": 20, "C 2p": 4, "H 1s": 1, "the rest": 4}, "shares_within_0.3_eV_of_the_conduction_band_bottom_percent": {"C 2p": 62, "N 2p": 22, "S 3p": 7, "H 1s": 1, "Ag 4d": 1, "the rest": 7}, "shares_of_the_highest_filled_state_percent": {"S 3p": 47, "Ag 4d": 23, "N 2p": 20, "C 2p": 5, "H 1s": 1, "the rest": 4}, "shares_of_the_lowest_empty_state_percent": {"C 2p": 63, "N 2p": 21, "S 3p": 7, "H 1s": 1, "the rest": 8}}, "ground_state": {"method": "r²SCAN+rVV10", "program": "our DFT code", "energy_above_hull_meV_per_atom": 231, "magnetic_order": "none"}, "notes_on_the_results": {"notes": ["What a shell has below the lowest energy that is counted, as in the 2s bands of N, O and F, is left out, so its count can be short. That limit may run through a band here, so the marks and centres of H 1s may depend on it.", "The remaining notes are on the crystal's structure and ground state.", "The crystal's relaxation moved far from the starting structure.", "Its volume ends 9% smaller than in the measured structure from which it began. The calculation leaves out thermal and zero-point expansion."]}, "run_times": {"this_property": ["Our DFT code, r²SCAN+rVV10 single point with density of states (62 atoms, 48 k-points, 320-point k-mesh for the density of states): 2.7 min on 16 vCPUs (AMD EPYC)."]}}